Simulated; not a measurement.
{"formula": "Rh2CuSb", "space_group": "I4/mmm", "property": "Bader charges", "method": {"name": "r²SCAN, with Bader's analysis of the density", "program": "our DFT code", "known_error": "In our tests on over 100 crystals, our DFT code's and VASP's mean charges of an element differed by 0.01 e in the median, and by about 0.3 e at most, in perchlorates, where our DFT code's match a calculation with all the electrons."}, "notes": ["A Bader charge is not an oxidation state: in a salt it's usually smaller, and in an alloy it also counts how the atoms share the space.", "Our own script averages the atoms' charges, and gives any maximum of the density on a bond between two like atoms of a non-metal or metalloid to those atoms.", "Electrons between the atoms, as in an electride, count as an atom's unless the density has a maximum there.", "The values leave out spin–orbit coupling."], "structure": {"cell": {"a": 4.155, "c": 6.77}, "sites": [["Rh", "4d", 0, 0.5, 0.25], ["Cu", "2a", 0, 0, 0], ["Sb", "2b", 0, 0, 0.5]], "relaxed_in": "r²SCAN", "starting_structure": "a calculated one from the Open Quantum Materials Database"}, "values": {"mean_charges_e": {"Rh": -0.44, "Cu": 0.25, "Sb": 0.63}, "mean_basin_volumes_Å3": {"Rh": 15.8, "Cu": 10.9, "Sb": 15.8}}, "ground_state": {"method": "r²SCAN", "program": "our DFT code", "energy_above_hull_meV_per_atom": 0, "magnetic_order": "none"}, "run_times": {"this_property": ["Our DFT code, r²SCAN single point with Bader charges (4 atoms, 3,888 k-points): 23 s on 4 vCPUs (AMD EPYC)."]}}